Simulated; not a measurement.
{"formula": "Ca2Ru2B2C", "space_group": "C2/m", "property": "optical response and colour of a metal", "method": {"name": "r²SCAN", "program": "dft", "known_error": "In our tests on 21 metals, its reflectance near 633 nm missed the measured one by 4 percentage points in the median, but by 19 to 28 in copper, TiN and AuAl₂, and in an earlier test by 38 in VN."}, "notes": ["The spectrum is that of independent particles, without local fields or spin–orbit coupling. The free electrons' damping isn't calculated, but taken as 0.1 eV. The transitions between bands are smeared by 0.1 eV, and their lifetimes, which would smooth peaks and dips, are left out.", "A reflectance is a flat surface's at normal incidence, and the colour is that of its mirror reflection in daylight. They and ε are means over polarisations. The film is free-standing and has that mean ε, and the sunlight is AM1.5G. The sphere is far smaller than the wavelength, and a value for a range is a mean over photon energy. The dip is the lowest clear local minimum from 390 to 750 nm, and its place is only rough.", "The lowest plasmon is taken as the first energy at which ε₁ rises through zero with an ε₂ under 2, or under 5 if that zero is sharp. The strongest peak of energy loss can lie far higher. Over 8 eV ε₁ often grazes zero, so the plasmon can be many eV wide, and another zero could have counted. Its energy hasn't been tested against measurement."], "structure": {"cell": {"a": 10.8, "b": 3.752, "c": 6.76, "beta": 126.65}, "sites": [["Ca", "4i", 0.4322, 0, 0.6784], ["Ru", "4i", 0.1994, 0, 0.0882], ["B", "4i", 0.2039, 0, 0.7781], ["C", "2a", 0, 0, 0]], "relaxed_in": "r²SCAN", "starting_structure": "a calculated one from the Alexandria database"}, "values": {"unscreened_plasma_energy_of_free_electrons_eV": 3.19, "least_unscreened_plasma_energy_over_polarisations_eV": 1.65, "polarisation_of_plasmon_and_onset": "in the direction in which the crystal conducts best", "lowest_plasmon_eV": 12.78, "interband_onset_eV": null, "reflectance_percent": {"450 nm": 43, "550 nm": 40, "633 nm": 36, "650 nm": 37}, "permittivity_at_633_nm": {"ε1": 5.2, "ε2": 9.2}, "dip_in_reflectance": {"wavelength_nm": 620, "reflectance_percent": 36}, "interband_ε2": {"0.5 eV": 31, "0.75 eV": 22, "1 eV": 16, "1.25 eV": 13, "1.5 eV": 13, "2 eV": 9.3, "3 eV": 10, "5 eV": 6.7}, "colour_CIELAB": {"L*": 69, "a*": -2, "b*": -4, "C*": 5}, "sunlight_absorbed_by_an_opaque_piece_percent": 56, "daylight_through_a_10_nm_film_percent": 35, "width_of_hyperbolic_range_eV": 0.0, "absorption_of_a_small_sphere_in_water_um2_per_um3": {"400 to 700 nm": 13, "700 to 1350 nm": 7.0}, "mean_interband_ε2_from_800_to_2500_nm": 18}, "ground_state": {"method": "r²SCAN", "program": "dft", "energy_above_hull_meV_per_atom": 36, "magnetic_order": "none"}, "notes_on_the_results": {"notes": ["The free electrons' plasma energy is 3.19 eV (3.7 along b, 3.7 at 5° from a and 1.7 nearly perpendicular to the ab plane). The plasmon is given for light polarised in the direction in which the crystal conducts best. That polarisation's ε₁ first rises through zero at 1.96 eV, but with an ε₂ of 9.5 that is too damped to count as a plasmon. The lowest zero that is sharp, or has little loss, is the plasmon at 12.78 eV.", "Up to 8 eV, the mean ε₂ of the transitions between bands has a local peak of 13 at 2.5 eV. For light polarised in the direction in which the crystal conducts best, the ε₂ of the transitions between bands is already over 1 at 0.3 eV, the lowest energy that is looked at, so no onset is given. A clear window, in which it stays under 1 just above the plasmon, is looked for only where the plasmon lies under 5 eV.", "At 633 nm, by axis, ε is 0.10 + 9.5i along b, 7.1 + 3.1i at 15° from c and 8.5 + 15i at 22° from a. Depending on the polarisation, the reflectance runs from 22 to 44%, a contrast of 22 points.", "Between 0.5 and 5 eV, a small sphere of it in water absorbs with its most prominent peak at 1.91 eV, where its cross-section for each volume is 11 μm² per μm³ and ε is −1.3 + 9.8i for the polarisation that absorbs most. By 5 eV that cross-section has risen further, to 62. The sphere's plasmon needs ε₁ near −3.5 and a small ε₂.", "From 2.51 eV to 8 eV, the highest that is looked at, ε₁ is negative for one polarisation and positive for another, and that is the widest of several such stretches. But to count as hyperbolic it has to be larger in size than ε₂ in both, and no such range is 0.05 eV wide. Within that stretch it comes nearest at 3.04 eV, where ε is −5.4 + 13i at 11° from a and 8.4 + 5.6i at 26° from c."]}, "run_times": {"this_property": ["r²SCAN single point with independent-particle optics (7 atoms, 576 k-points, 86 bands, k·p interpolation between the k-points): 78 s on 4 vCPUs (AMD EPYC)."]}}